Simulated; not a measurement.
{"formula": "CeOF", "space_group": "P4/nmm", "property": "magnetic ordering temperature, exchange couplings and magnons", "method": {"name": "r²SCAN+U (U = 1 eV on Ce) fit to collinear orders' energies, with a classical Monte Carlo", "program": "The DFT code and UppASD 6.0.2", "known_error": "Our tests had too few crystals with such spins to give its error."}, "notes": ["These values belong to the calculated collinear order, which may well not be the real one, and another order would have others.", "The couplings are from the energies of collinear orders, with the relaxed crystal held. 23 runs were made, in cells of up to 24 atoms. The k-meshes have 24 to 96 points. The order's distortion, which is averaged out of the structure, is left out of these runs too. It lowers the calculated order, so the model can understate that order's stability and its ordering temperature.", "The Curie–Weiss temperature is much rougher than an ordering temperature, and can have the wrong sign where couplings compete.", "With the same couplings, quantum spins S would have mean-field and Curie–Weiss temperatures (S + 1)/S times as large as these classical ones.", "With a U the couplings and magnons may still be too strong. Classical spins order too low, which can hide that in the temperature.", "The remaining notes are on the crystal's structure and ground state.", "In our tests on UO₂, CeO₂ and CeF₃, the gap in r²SCAN+U was about 1 to 3 eV too narrow (against the measured gaps in Chen and Kaltsoyannis, J. Phys. Chem. C 126, 11426, 2022; Lukens et al., Chemical Science, 2023; and Itoh et al., Journal of Luminescence, 2009).", "r²SCAN+U can choose the wrong magnetic order, or give one to a crystal that really has none."], "caution": "Some of these results are doubtful; see the notes after them.", "structure": {"origin_choice": 2, "cell": {"a": 4.034, "c": 5.77}, "sites": [["Ce", "2c", 0.25, 0.25, 0.215], ["O", "2a", 0.75, 0.25, 0], ["F", "2b", 0.75, 0.25, 0.5]], "relaxed_in": "r²SCAN+U (U = 1 eV on Ce)", "starting_structure": "a calculated one from the Materials Project"}, "values": {"curie_temperature_K": null}, "ground_state": {"method": "r²SCAN+U", "program": "dft", "energy_above_hull_meV_per_atom": 0, "magnetic_order": "ferromagnetic", "kind_of_order_is_decided_in_this_method": false}, "notes_on_the_results": {"notes": ["Because of the f moments of Ce, none of the figures below is given as a value.", "They are fitted to E = −Σ J e·e over pairs of unit vectors, so a positive J favours parallel spins. There are 7 couplings, out to 7.0 Å, which take in those of longer bonds. Of the couplings, 1 is too small to tell from none, and taken as none. The fit misses the energies by 0.08 meV per spin, where those energies span 2.6 meV per spin. So large a misfit could hide weak couplings that matter, so the results are rough. The spins are Ce 1.0 μB, by the orders' net moments. Spin–orbit coupling is left out, and the functional describes the f moments of Ce badly, so what follows may be far from the truth.", "The chief couplings in meV, each with the first atom's number of such neighbours: Ce–Ce +0.63 (4 at 3.78 Å), +0.06 (4 at 4.03 Å), +0.07 (4 at 4.35 Å), +0.08 (2 at 5.77 Å), −0.03 (8 at 6.84 Å), −0.03 (8 at 7.04 Å).", "All of one atom's couplings add up to: Ce +2.72 meV.", "In the model this order is stable against every small turn, so no spiral, canting or other order lies lower.", "In a classical Monte Carlo (UppASD) it orders at 6.1 K, against 11 K in mean field. The Curie–Weiss temperature is +11 K for these classical spins.", "Magnons, by UppASD's linear spin-wave theory without anisotropy: their band is 10 meV wide, and the stiffness D of ħω = Dq² is 6.0 meV Å². That is an exchange stiffness A of 0.05 pJ/m.", "The remaining notes are on the crystal's structure and ground state.", "The magnetic order is undecided, since the lowest states are too close to rank with confidence.", "An order of the f orbitals shifts atoms by up to 0.04 Å, which is averaged out in the structure that is given."]}, "run_times": {"this_property": ["r²SCAN+U single point, 23 runs (spin-polarised): from 51 s (6 atoms, 96 k-points) to 6.1 min (24 atoms, 24 k-points) on 4 vCPUs (Intel Xeon), summing to 70 min.", "UppASD, classical Heisenberg Monte Carlo temperature scan with the model's ground state and spin waves (2 spins and 30 couplings per cell, supercells of some thousands of spins): 16 s on 16 vCPUs (AMD EPYC).", "Together these used 4.7 vCPU-hours."]}}